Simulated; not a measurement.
{"formula": "CrBON", "space_group": "Pmc2_1", "property": "magnetocrystalline anisotropy and orbital moments", "method": {"name": "r²SCAN with spin–orbit coupling, in the projected form, by second variation, without the spins' canting", "program": "dft", "known_error": "Our tests hardly cover such a crystal, and so don't give its error. r²SCAN has no unique form for spins that can tilt. On 60 random magnets with small cells, in the DFT code but with older PAW data and coarser k-meshes, the spin–orbit part in its multicollinear form, which we trust less, differed from the projected form's by a median of 21%, and had the other sign for 6."}, "notes": ["In the calculated order, spins are opposed in all of the Cr–Cr pairs at 2.62 Å and in none at 2.65 Å. The real crystal's pattern can be another.", "The anisotropy is for 0 K, and includes the dipolar energy. We haven't tested the orbital moments against measurements.", "The remaining notes are on the crystal's structure and ground state.", "r²SCAN can choose the wrong magnetic order, or give one to a crystal that really has none."], "caution": "The crystal's structure or ground state is in some doubt; see the notes after the results.", "values": {"anisotropy_constant_MJ_per_m3": 0.36, "anisotropy_energy_meV_per_magnetic_atom": 0.075, "easy_axis": "a", "hard_axis": "b", "direction_is_clear_of_the_known_error": null, "orbital_moments_μB": {"spins along a": {"Cr": -0.015}, "spins along c": {"Cr": -0.012}}}, "structure": {"cell": {"a": 2.653, "b": 5.465, "c": 4.601}, "sites": [["Cr", "2a", 0, 0.1144, 0], ["B", "2b", 0.5, 0.3907, 0.4247], ["O", "2a", 0, 0.255, 0.5251], ["N", "2b", 0.5, 0.3708, 0.0893]], "relaxed_in": "r²SCAN", "starting_structure": "a calculated one from the Open Quantum Materials Database"}, "ground_state": {"method": "r²SCAN", "program": "dft", "energy_above_hull_meV_per_atom": 549, "magnetic_order": "antiferromagnetic"}, "notes_on_the_results": {"notes": ["These values may be far off, even in sign, since it is an insulator whose Cr has 3 of one spin's d orbitals, and none of the other's, over 80% full, but doesn't lie in an octahedron of anions.", "Spin–orbit coupling is added to the collinear state by second variation. In r²SCAN the spin moments within atomic spheres are Cr ±2.58, O ±0.04, N ±0.10 μB. Without spin–orbit coupling, and on a rough k-mesh, the gap is about 0.8 eV.", "The easiest direction comes out as a. Spins along c cost 0.075 meV per magnetic atom more, and along b, the hardest, 0.315. The barrier between the first two is K = 0.360 MJ/m³, to within about 0.001 from the k-points and their smearing. In our tests on insulators semilocal functionals have missed by as much as this K, so which direction is easiest is in some doubt.", "In meV per magnetic atom, the energy along c less that along a is made of −0.062 from spin–orbit coupling in second variation and +0.136 from the dipolar fields between the atoms (without a sample's shape). Half the change in each element's spin–orbit energy is Cr −0.063, B +0.000, O +0.000, N +0.000. That splits what two elements cause together equally between them, and would add up to the first part if second order were exact.", "Orbital moments are means over a site's atoms, projected on orthogonalised (Löwdin) atomic orbitals, in second variation, and positive where parallel to the atom's spin.", "The dipolar part is summed over the spin density of the run without spin–orbit coupling. It leaves out each atom's field on itself, taking an atom to be all the points that lie nearest to it. With touching spheres as the atoms, it would be +0.143 meV per magnetic atom, in place of +0.136.", "In its projected form, r²SCAN sees the spin density only along the direction that is being tested, so a tilt of the spins away from that direction has no exchange field. Symmetry lets the spins cant when they lie along some of these directions. The projected form leaves out the energy of that canting, which can exceed the whole anisotropy, and reverse its sign. Second variation in the multicollinear form, which includes canting but can also give an ion a false anisotropy, above all one of spin ½, would make the whole energy along c less that along a +0.066 meV per magnetic atom, in place of +0.075.", "The finest k-mesh has 960 points, with a smearing of 0.05 eV. The directions are compared by their free energies at that smearing. The PAW data and the cutoff, of 594 eV, are the defaults of the DFT code.", "The remaining notes are on the crystal's structure and ground state.", "Another structure of this formula, one from OQMD in space group Pmc2_1 too but with its atoms arranged differently, lies 227 meV per atom below the crystal.", "Without a U, the gap in r²SCAN of a compound with moments on an open d shell can be several times too narrow."]}, "run_times": {"this_property": ["r²SCAN single point (16 atoms, 120 k-points, spin-polarised): 22 s on 4 vCPUs (Intel Xeon).", "NumPy and SciPy, dipolar sum over the spin density: 7 s on 4 vCPUs (Intel Xeon).", "r²SCAN single point with force-theorem magnetic anisotropy, continued from the converged state, 2 runs (16 atoms, 120 k-points, 960-point k-mesh for the non-self-consistent bands, spin-polarised): 3.6 to 4.7 min each on 4 vCPUs (Intel Xeon).", "Together these used 35 vCPU-minutes."]}}